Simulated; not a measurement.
{"formula": "Fr2KYbI6", "space_group": "Fm-3m", "property": "refractive index and optical absorption", "method": {"name": "r²SCAN+rVV10 by independent particles, moved to HSE06's gap, without excitons, local fields, phonons or spin–orbit coupling", "program": "dft"}, "notes": ["The remaining notes are on the crystal's structure and ground state.", "Nearly all the compounds of Fr from which the hull is built are copies of like elements' compounds, so a missing competing phase is likelier than usual.", "r²SCAN binds trivalent Yb too weakly, by about 0.6 eV for each Yb atom beyond its usual error, and divalent YbCl₂ by 0.4, in our tests against measurement. It also puts Yb's filled 4f levels too high, which narrows the gap of a compound of divalent Yb or closes it.", "Beside the open 4f shell of trivalent Ce, Eu or Yb, the gap in r²SCAN+rVV10 usually opens at the 4f levels, and was 4 to 8 times too narrow in our tests on five oxides.", "r²SCAN+rVV10 can choose the wrong magnetic order, or give one to a crystal that really has none."], "caution": "Some of these results are doubtful; see the notes after them.", "structure": {"cell": {"a": 12.474}, "sites": [["Fr", "8c", 0.25, 0.25, 0.25], ["K", "4a", 0, 0, 0], ["Yb", "4b", 0.5, 0.5, 0.5], ["I", "24e", 0.2618, 0, 0]], "relaxed_in": "r²SCAN+rVV10", "starting_structure": "a guess, made by putting other elements into another crystal's structure, with its cell estimated from like compounds, by learned potentials and a fit to DFT's volumes"}, "values": {"refractive_index_at_589_nm": null, "onset_of_direct_absorption_at_1_per_μm_eV": null}, "ground_state": {"method": "r²SCAN+rVV10", "program": "dft", "energy_above_hull_meV_per_atom": 35, "magnetic_order": "antiferromagnetic", "kind_of_order_is_decided_in_this_method": false}, "notes_on_the_results": {"notes": ["The unshifted direct gap is under 0.15 eV. The dipoles grow as one over that gap, and a shift doesn't shrink them, so the absorption near the edge can be far too high. So none of the figures in these notes is given as a value.", "Optical spectrum by independent particles, in the DFT code with r²SCAN+rVV10, without excitons, local fields, phonons or spin–orbit coupling. Every transition is moved up by 1.53 eV, which makes the least direct gap 1.64 eV, as in HSE06. That is also its band gap, to within 0.02 eV.", "The transition across r²SCAN+rVV10's least direct gap is forbidden or nearly so: its Kane energy 2|p|²/m is under 0.01 eV. No transition at that point up to 3.0 eV higher has a mean Kane energy of 1 eV.", "Averaged over polarisations, absorption reaches 1 per μm (10⁴ cm⁻¹) at 1.64 eV, which is 0.01 eV above the band gap of 1.63 eV, and 10 per μm at 1.87 eV. At 589 nm (2.10 eV) it is 15 per μm.", "Some polarisation reaches 1 per μm at 1.64 eV, and at 1.72 eV all of them do, a spread of 0.08 eV.", "Up to 9 eV, the mean ε₂, smoothed by 0.1 eV, has 5 peaks, of which the lowest in energy and the most prominent are 2.8 at 2.0 eV, 0.86 at 3.1 eV, 4.3 at 6.6 eV and 5.8 at 8.5 eV.", "With the ions held, the mean permittivity is 3.72 in the static limit, for a long-wave index of 1.93 and a birefringence of 0.084. At 589 nm the mean refractive index is 1.89, with a birefringence of 1.202. That photon's energy lies above the direct gap, so the index there is the real part of a complex one, and can change fast with the wavelength. The mean index doesn't rise from 656 nm to 486, where it is 2.45 and 1.49, so it has no Abbe number.", "Sunlight (AM1.5G) offers 24.6 mA/cm² above the band gap of 1.63 eV, of which a film 500 nm thick on a mirror, with no reflection at its front, absorbs 21.3. With only the radiative loss of a perfect absorber with that gap, the film's efficiency would be 26.1%.", "The shift exceeds the gap that it corrects, so the strength of the absorption near the edge is uncertain. In a magnet one shift for all transitions is crude, and those within an ion's own shell, which colour many such crystals, are missing. Its magnetic order, with its orbitals, has less symmetry than the given structure, and so adds to any difference between polarisations. Domains, or warmth, would average that part out. If p, d or f levels of I form a band edge, spin–orbit coupling mixes them, which can brighten a weak or forbidden transition, though not one that parity forbids, and can shrink the spread between polarisations. r²SCAN+rVV10 misplaces the f levels of Yb, so the transitions from or to them are unreliable.", "The order of its spins splits polarisations that the given structure makes alike, so the spread of the onsets is unsure, and the birefringence may owe something to that order.", "The remaining notes are on the crystal's structure and ground state.", "The magnetic order is undecided, since the lowest states are too close to rank with confidence. The spins lie 8.8 Å or more apart and hardly couple, so they would be paramagnetic at all but the lowest temperatures.", "A distortion to a lower symmetry strains the crystal by up to 1.6% and shifts atoms by up to 0.01 Å, which is averaged out in the structure that is given."], "on_the_method": {"known_error": "Our tests don't cover a spectrum that fails its checks."}}, "run_times": {"this_property": ["HSE06 single point with band energies (20 atoms, 4 k-points, bands at 3 k-points, spin-polarised): 8.7 min on 32 vCPUs (Intel Xeon).", "r²SCAN+rVV10 single point with independent-particle optics, 2 runs (20 atoms, 108 k-points, spin-polarised): 4.6 min (1 k-point for the optics, 40 empty bands) and 1.7 h (167 empty bands, k·p interpolation between the k-points) on 16 vCPUs (Intel Xeon).", "Together these used 33 vCPU-hours."]}}